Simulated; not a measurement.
{"formula": "LiTaMo2O6", "space_group": "R3", "property": "band gap", "method": {"name": "HSE06, without phonons or spin–orbit coupling", "program": "our DFT code", "known_error": "In our one test on a magnet of a 4d or 5d metal HSE06's gap was about 2 eV wider than the measured one, and in 44 magnetic insulators of 3d metals it missed by 0.7 eV on average."}, "notes": ["Whether the gap is direct is judged in the zone of the magnetic cell, which is twice as large as the crystal's primitive cell and folds its bands.", "Excitations within a partly filled d shell can absorb light far below this gap.", "Spin–orbit coupling, which is left out, may change this gap.", "An atomic sphere holds only a third to three quarters of a 4d or 5d ion's spin.", "The remaining notes are on the crystal's structure and ground state.", "In r²SCAN+U, our DFT code puts Mo₂O₃, of which our lists have no measured sample, 0.2 eV per Mo below a mixture of Mo and MoO₂, with the metal at its fitted energy. VASP, whose U acts on other orbitals, puts it 0.1 eV above. So the energy of a reaction in which trivalent Mo changes its valence is unsure by a few tenths of an eV per Mo, which can bear on the energy above the hull.", "The gap in r²SCAN+U may be too narrow, but a U on Mo or W can also open a gap in a crystal that is really a metal.", "r²SCAN+U can choose the wrong magnetic order, or give one to a crystal that really has none."], "caution": "Some of these results are doubtful; see the notes after them.", "structure": {"cell": {"a": 5.285, "c": 14.717}, "sites": [["Li", "3a", 0, 0, 0], ["Ta", "3a", 0, 0, 0.4573], ["Mo", "3a", 0, 0, 0.2606], ["Mo", "3a", 0, 0, 0.7614], ["O", "9b", 0.0056, 0.3301, 0.5142], ["O", "9b", 0.0062, 0.7132, 0.3605]], "relaxed_in": "r²SCAN+U (U = 2.7 eV on Mo)", "starting_structure": "a calculated one from the Alexandria database"}, "values": {"band_gap_eV": 2.61, "gap_type": "indirect", "least_direct_gap_eV": 2.77, "band_gap_with_spin_orbit_eV": null, "sizes_of_the_largest_moments_within_atomic_spheres_μB": {"Mo": 1.71}}, "ground_state": {"method": "r²SCAN+U", "program": "our DFT code", "energy_above_hull_meV_per_atom": 55, "band_gap_eV": 2.88, "band_gap_with_spin_orbit_eV": 2.86, "magnetic_order": "antiferromagnetic"}, "notes_on_the_results": {"notes": ["HSE06 can hold up moments and open a false gap in a compound of a 4d or 5d metal that is really a metal, as many ruthenates and molybdates are.", "HSE06 with spin–orbit coupling isn't set up here for magnets. The change that the coupling makes in r²SCAN+U would leave a gap of 2.59 eV, but what it does to this partly filled shell there needn't hold in HSE06."]}, "run_times": {"this_property": ["Our DFT code, HSE06 single point with band energies (20 atoms, 32 k-points, bands at 2 k-points, spin-polarised): 1.8 min on 16 vCPUs (Intel Xeon).", "Our DFT code, PBEsol+U single point (20 atoms, 16 k-points, spin-polarised): 14 s on 4 vCPUs (Intel Xeon).", "Our DFT code, HSE06 single point (20 atoms, 32 k-points, spin-polarised): 34 s on 16 vCPUs (Intel Xeon).", "Together these used 39 vCPU-minutes."]}}